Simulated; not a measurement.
{"formula": "Ba4Y2Fe2O11", "space_group": "Pmc2_1", "property": "a calculation that gave no result", "of": {"calculation": "magnetocrystalline anisotropy", "settings": {"functional": "r2SCAN", "self-consistent": false}}, "method": {"name": "magnetocrystalline anisotropy, for the crystal as relaxed in r²SCAN+U (U = 2.5 eV on Fe)", "program": "dft"}, "notes": ["The remaining notes are on the crystal's structure and ground state.", "In our tests on oxides, the gap in r²SCAN with a U missed measured ones by 0.5 eV on average, and was about as often too wide as too narrow.", "r²SCAN+U can choose the wrong magnetic order, or give one to a crystal that really has none."], "structure": {"cell": {"a": 8.117, "b": 12.127, "c": 6.06}, "sites": [["Ba", "4c", 0.2276, 0.1071, 0], ["Ba", "4c", 0.2378, 0.3685, 0.4735], ["Y", "2a", 0, 0.3738, 0.9747], ["Y", "2b", 0.5, 0.1253, 0.502], ["Fe", "2a", 0, 0.1379, 0.485], ["Fe", "2b", 0.5, 0.3408, 0.9761], ["O", "2a", 0, 0.0199, 0.2951], ["O", "2a", 0, 0.2364, 0.729], ["O", "2a", 0, 0.2534, 0.2499], ["O", "2a", 0, 0.4873, 0.698], ["O", "2b", 0.5, 0.0198, 0.7909], ["O", "2b", 0.5, 0.2529, 0.2154], ["O", "2b", 0.5, 0.2912, 0.6982], ["O", "4c", 0.2276, 0.1286, 0.5083], ["O", "4c", 0.2929, 0.3939, 0.9911]], "relaxed_in": "r²SCAN+U (U = 2.5 eV on Fe)", "starting_structure": "a measured one from the Crystallography Open Database"}, "ground_state": {"method": "r²SCAN+U", "program": "dft", "energy_above_hull_meV_per_atom": 12, "magnetic_order": "ferrimagnetic"}, "notes_on_the_results": {"notes": ["The anisotropy is not settled, since the spins' response to spin–orbit coupling comes out unstable. An unstable response may be the method's fault, or the calculated collinear order may be no minimum."]}, "run_times": {"this_calculation": ["r²SCAN single point with force-theorem magnetic anisotropy, stopped by an error, 3 runs (38 atoms, 32 k-points, spin-polarised): 4.0 to 5.9 min each on 16 vCPUs (AMD EPYC), summing to 14 min."]}}